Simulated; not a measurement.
{"formula": "ErMn2O5", "space_group": "Pbam", "property": "surface energy and band edges", "of": {"face": "(1 1 0)", "terminations": ["half a plane of O, with Mn at 0.28 Å beneath it as cut", "half a plane of O, with Mn at 0.66 Å, Er at 0.83 Å, 4 O at 1.02 Å, Er at 1.21 Å, Mn at 1.37 Å, 2 O at 2.04 Å, Mn at 2.32 Å, 2 O at 2.55 Å, Er at 2.70 Å and 4 O at 3.23 Å beneath it as cut"]}, "method": {"name": "r²SCAN+U (U = 1.7 eV on Mn) on a slab", "program": "our DFT code"}, "notes": ["The cut leaves half of one plane on each side, and a face that ends in a whole plane can have very different values.", "The cut breaks 12.7 Er–O (2.30 to 2.45 Å) and 8.0 Mn–O (1.91 to 2.01 Å) bonds per nm², for the two new faces together.", "The slab's two sides differ, so its energy and stress are their means, and any pair of numbers is in the order of the terminations.", "With a U, the d or f electrons at a face may have several states, and no other was sought.", "The slab is bare and stoichiometric. A learned potential (PET-OMat) chose its cut.", "The remaining notes are on the crystal's structure and ground state.", "Er is calculated as trivalent, with its 4f electrons held in the core, so their moment and levels are left out. Its PAW file is pslibrary's, regenerated with an added f projector that was set by agreement with VASP.", "In our tests on oxides, the gap in r²SCAN with a U missed measured ones by 0.5 eV on average, and was about as often too wide as too narrow.", "r²SCAN+U can choose the wrong magnetic order, or give one to a crystal that really has none."], "caution": "Some of these results are doubtful; see the notes after them.", "structure": {"cell": {"a": 7.182, "b": 8.44, "c": 5.674}, "sites": [["Er", "4g", 0.1361, 0.3291, 0], ["Mn", "4e", 0, 0, 0.2538], ["Mn", "4h", 0.0862, 0.6514, 0.5], ["O", "4f", 0, 0.5, 0.2692], ["O", "4g", 0.1642, 0.0573, 0], ["O", "4h", 0.1509, 0.0693, 0.5], ["O", "8i", 0.1078, 0.7939, 0.2405]], "relaxed_in": "r²SCAN+U (U = 1.7 eV on Mn)", "starting_structure": "a measured one from the Crystallography Open Database", "slab": {"atoms": 192, "thickness_A": 16.4, "surface_cell": {"a": 5.67, "b": 22.17, "gamma": 90.0}}}, "values": {"mean_surface_energy_J_per_m2": null, "ionisation_energy_eV": null, "electron_affinity_eV": null}, "ground_state": {"method": "r²SCAN+U", "program": "our DFT code", "energy_above_hull_meV_per_atom": 0, "magnetic_order_without_4f_moments": "antiferromagnetic"}, "notes_on_the_results": {"notes": ["As cut, the slab has an electric field inside, from a polar cut or from charge that passes between its sides, and it wasn't relaxed. Another termination of this face needn't have one. Such a field tilts a slab's levels, and makes its energy depend on its thickness. So its figures are unreliable, and none is given as a value."], "on_the_method": {"known_error": "None applies, since it gives no value."}}, "run_times": {"this_property": ["The learned potential PET-OMat, first guess at the structure, which DFT may not use (64 atoms): 11 s on 4 vCPUs (AMD EPYC).", "The learned potential PET-OMat, screening and relaxations of candidate slabs, 5 runs: from 9 s (at most 96 atoms) to 14 min (at most 200 atoms, 8 faces) on 16 vCPUs, summing to 22 min.", "Our DFT code, r²SCAN+U relaxation in a fixed cell, 13 runs (spin-polarised): from 86 s (64 atoms, 20 k-points, 6 steps) to 21 min (128 atoms, 14 k-points, cell with vacuum, 3 steps) on 16 vCPUs, summing to 97 min.", "Our DFT code, r²SCAN+U relaxation in a fixed cell, 2 runs (spin-polarised, 7 steps): 13 min (192 atoms, 14 k-points, cell with vacuum) and 19 min (64 atoms, 360 k-points) on 32 vCPUs.", "Our DFT code, r²SCAN+U single point, 22 runs (spin-polarised): from 40 s (64 atoms, 24 k-points) to 12 min (192 atoms, 8 k-points, cell with vacuum) on 16 vCPUs, summing to 1.7 h.", "Our DFT code, r²SCAN+U single point, 7 runs (spin-polarised, cell with vacuum): from 13 min (128 atoms, 30 k-points) to 52 min (192 atoms, 30 k-points) on 32 vCPUs, summing to 3.7 h.", "Our DFT code, r²SCAN+U single point with band energies, 4 runs (spin-polarised): from 38 s (64 atoms, 12 k-points, bands at 1 k-point) to 40 min (192 atoms, 8 k-points, bands at 22 k-points, cell with vacuum) on 16 vCPUs, summing to 65 min.", "Our DFT code, r²SCAN+U single point with band energies (192 atoms, 30 k-points, bands at 14 k-points, spin-polarised, cell with vacuum): 45 min on 32 vCPUs (Intel Xeon).", "Our DFT code, HSE06 single point with band energies (64 atoms, 8 k-points, bands at 3 k-points, spin-polarised): 13 min on 32 vCPUs (AMD EPYC).", "Our DFT code, HSE06 single point, 3 runs (128 atoms, spin-polarised, cell with vacuum): from 3.2 h (3 k-points) to 6.3 h (4 k-points) on 32 vCPUs, summing to 13 h.", "Our DFT code, HSE06 single point, unfinished (64 atoms, 9 k-points, spin-polarised, cell with vacuum): 20 h on 16 vCPUs (Intel Xeon).", "Together these used 980 vCPU-hours.", "These runs were for 6 cuts of its faces together."]}}